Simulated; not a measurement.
{"formula": "TlTaS3", "space_group": "Pnma", "property": "point defect", "of": {"defect": "S vacancy", "site": ["S", "4c", 0.2461, 0.25, 0.7875]}, "method": {"name": "r²SCAN supercell at one k-point, searched from several starting structures in PBEsol, corrected for its size, and set against HSE06's band edges", "program": "VASP 6.6.1, with our DFT code for the band edges and the permittivity, and pydefect 0.10.1 for the correction", "known_error": "Seven anion vacancies' levels were 0.6 eV from measured ones on average; formation energies were 0.5 eV off for Schottky and Frenkel pairs, nearly all in halides, and a like calculation of neutral oxygen vacancies was 0.8 eV off."}, "caution": "Some of these results are doubtful; see the notes after them.", "structure": {"cell": {"a": 9.34, "b": 3.519, "c": 14.456}, "sites": [["Tl", "4c", 0.0253, 0.25, 0.1726], ["Ta", "4c", 0.3389, 0.25, 0.9305], ["S", "4c", 0.2461, 0.25, 0.7875], ["S", "4c", 0.3082, 0.25, 0.5], ["S", "4c", 0.479, 0.25, 0.0982]], "relaxed_in": "r²SCAN", "starting_structure": "a measured one from the Crystallography Open Database"}, "values": {"host_band_gap_eV": 1.09, "stable_charges": [2, 1, 0], "further_charges_may_be_stable": true, "transition_levels": [{"charges": "+2/+1", "above_valence_band_eV": 1.07, "below_conduction_band_eV": 0.02, "kind": "shallow donor"}, {"charges": "+1/0", "above_valence_band_eV": 1.09, "below_conduction_band_eV": 0.0, "kind": "shallow donor"}], "formation_energy_with_fermi_level_at_valence_band_top_eV": {"+2": -1.13, "+1": -0.05, "0": 1.04}, "formation_energy_with_fermi_level_in_mid_gap_eV": -0.03, "growth_for_these_energies": {"favours_the_defect": "most", "chemical_potentials_from_elements_at_0_K_eV": {"S": -0.39}, "in_equilibrium_with": ["solid TlTa₃S₆ (structure by analogy)", "solid Tl₃TaS₄ (structure by analogy)"]}, "opposite_growth": {"chemical_potentials_from_elements_at_0_K_eV": {"S": 0.0}, "in_equilibrium_with": ["solid TlTaS₅ (structure by analogy)"], "adds_to_formation_energy_eV": 0.38}}, "ground_state": {"method": "r²SCAN", "program": "our DFT code", "energy_above_hull_meV_per_atom": 0, "magnetic_order": "none"}, "notes_on_the_results": {"notes": ["Charges from +2 to 0 were calculated, in a supercell of 60 atoms whose images lie 10.0 Å apart. There, at one mean-value k-point, away from Γ, VASP relaxed six defect structures with PBEsol, and then, with r²SCAN, the best at each charge that the defect held. A relaxation stops, often at its first step in the second functional, once it is predicted to gain under 4 meV more in the first or 8 meV in the second, and that gain is counted. One that runs out of steps may have up to 50 meV left. The size correction (after Kumagai and Oba) uses a static permittivity of 20 to over 200 by axis. Of three sites it is on the one that is lowest at a charge of +2, by 0.86 and 0.93 eV in PBEsol. Its other charges were started only there, and on another site its levels may differ.", "Aligned by the mean electrostatic potential, HSE06's valence-band top lies 0.21 eV below r²SCAN's, and its conduction-band bottom 0.16 eV above r²SCAN's, whose gap is 0.73 eV with the supercell's settings. These values leave out spin–orbit coupling, which hardly changes the ground state's gap. Unless it is said below, a deep level stays put while those edges move, so its depth changes by that edge's shift.", "The level (+2/+1) is shallow: no deeper state of its electron was found by a search that began in PBEsol, and a hydrogen-like model with a calculated band mass of 0.73 free-electron masses binds it by roughly 0.018 eV. The level (+1/0) is shallow: no deeper state of its electron was found by a search that began in PBEsol, and a hydrogen-like model with a calculated band mass of 0.73 free-electron masses binds it by under 0.01 eV.", "At a charge of +2, its nearest Ta (at first 2.24 Å away) moves about 0.75 Å outwards.", "No run was made at a negative charge, since the search stops where PBEsol shows no level of the defect's own for more electrons, so such a state isn't ruled out.", "With the Fermi level less than 0.56 eV above the valence-band top its energy is below zero, so it would form until it had pushed the Fermi level back.", "The remaining notes are on the crystal's structure and ground state.", "Without spin–orbit coupling, a narrow gap in r²SCAN of a compound of Sb, Te, Hg or Tl can be too wide as well as too narrow."]}, "run_times": {"this_property": ["Our DFT code, r²SCAN single point (20 atoms, 20 k-points): 9 s on 4 vCPUs (AMD EPYC).", "Our DFT code, r²SCAN single point (20 atoms, 84 k-points): 19 s on 4 vCPUs (AMD EPYC).", "Our DFT code, HSE06 single point with band energies (20 atoms, 32 k-points, bands at 3 k-points): 2.1 min on 32 vCPUs (AMD EPYC).", "Our DFT code, HSE06 single point (20 atoms, 32 k-points): 93 s on 32 vCPUs (AMD EPYC).", "Our DFT code, r²SCAN single point with band energies (20 atoms, 48 k-points, bands at 4 k-points): 17 s on 4 vCPUs (AMD EPYC).", "Our DFT code, r²SCAN DFPT Γ-point phonons, permittivity and Born charges with their ground state (20 atoms, 84 k-points, 384-point k-mesh for the density and further k-points of its own for the field's response): 4.6 min on 16 vCPUs (AMD EPYC).", "Our DFT code, r²SCAN DFPT Γ-point phonons with their ground state (20 atoms, 330 k-points): 4.2 min on 16 vCPUs (AMD EPYC).", "pydefect, finite-size charge corrections, 7 runs: 2 to 5 s each on 4 vCPUs (AMD EPYC), summing to 22 s.", "Its runs, timed or not, include those on the perfect crystal, and any on an element, but not those behind its hull of competing phases."]}}